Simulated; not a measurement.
{"subject": "A step of wet etching: the Si–O bond of Si(OSiH₃)F₂–OSiH₃, attacked in water by HF₂⁻, with 2 further water molecules", "context": "The cluster is a free molecule that stands for one site of SiO₂, with no lattice to hold it. The etchant is met in buffered and dilute HF. Clusters and etchants are crossed systematically, so this needn't be a workable etch, and one step's rate isn't a film's etch rate.", "cluster_smiles": "F[Si:1](F)(O[SiH3])[O:2][SiH3]", "etchant_smiles": "[F-:3].F", "numbered_atoms": "1 is the centre, 2 leaves it, and 3 or an atom like it attacks. Protons on N, O, S and halogens are free to move, so the names are of the starting forms.", "total_charge": -1, "method": {"search": "A learned potential (OrbMol-v2), with a correction for the solvent that we fitted to DFT, searched at random for the complexes, intermediates and saddles, with protons passing directly or by way of the other molecules. It kept only paths on which the named etchant breaks the named bond, though a water may bind the centre too, and which leave the cluster's other bonds whole. So an attack by another of the molecules, on another bond or on a capping group may be faster. Most of that search ran on a quicker network that we taught to copy the potential, which then refined the lowest. All structures are closed shells, so no path by way of radicals, or of the solid's own electrons and holes, was searched.", "structures_and_vibrations": "B3LYP-D4 in PySCF, in a C-PCM continuum of water with SMD's radii (but at least 2 Å for metals), then converged the lowest candidates, followed each saddle downhill to both its ends by relaxations in short steps, and gave the vibrations, by differences of its forces. Its basis is def2-SVP on H to F, and def2-TZVP on heavier atoms without the main groups' f functions, with diffuse functions on N, chalcogens and halogens. Every structure, vibration and energy here is from DFT or beyond. ", "energies": "Final energies are single points by PySCF, in the def2-TZVPD basis with density fitting, in SMD's continuum of water at 25 °C, with SMD18's radii for Br and I and at least 2 Å for each metal. Elements past Kr have def2's scalar-relativistic core potentials, and there is no other relativity, no spin–orbit coupling and no counterpoise correction. The second continuum is C-PCM, with 1.2 times the van der Waals radii (1.32 Å for H, and at least 2.4 Å for metals) and no surface tensions. The values in a vacuum are on the same structures. There most ions with two or more negative charges don't bind their last electrons, which only the basis holds in. CCSD(T) is a composite estimate of its basis limit in a vacuum, with ωB97M-V's solvation energy added: Hartree–Fock in quadruple zeta, MP2's correlation extrapolated from triple and quadruple zeta (both by PySCF), and Psi4's DLPNO-CCSD(T) less its local MP2 in triple zeta, with its normal cut-offs, but for a tight one on pairs and looser ones on triples. The bases are jun-cc-pV(n+d)Z for H, B to F and Al to Cl, cc-pwCVnZ for the d block, and aug-cc-pwCVnZ less its highest diffuse shell for the heavier p block, with core potentials from Cu on. The d block's outer cores and the heavier p block's d shells are correlated, and other cores are frozen. On 14 small reactions of ours, the local approximation was 0.014 eV (0.6% of their mean size) from canonical CCSD(T) on average, and at most 0.04 eV (3%), and bound every complex a little too weakly.", "charges_and_bond_orders": "Charges, Wiberg's bond orders (both in intrinsic atomic orbitals) and frontier levels are ωB97M-V's in SMD. Atoms are numbered by their lines in that point's own structure, and angles are in degrees.", "free_energies": "A free energy adds to each method's energy the zero-point and thermal terms of a rigid rotor and harmonic oscillator, with Grimme's free-rotor entropy for soft modes, at 1 mol/L. Each state is the lowest arrangement that was found for it, with no symmetry number or entropy of conformers, so values are for one bond. Changes of conformer and of hydrogen bonds, the moves of protons away from an intermediate's centre or within the reactants' and products' complexes, and a metal's uptake of water are all taken to be fast.", "barriers_and_rates": "The barrier is the largest rise in free energy along the path, from the separate reactants, their complex, or any intermediate that is reached before that rise's top. B3LYP-D4, with estimated thermal terms, judges which minima off the path are so reached. But where such a minimum seemed deep enough to raise the barrier, and its way in lay within about 30 kJ/mol of that top, ωB97M-V at 25 °C settles it for all methods. Every method's barrier is along the path that is lowest by ωB97M-V, which needn't be its own lowest. Rates are Eyring's, with no tunnelling or recrossing. The continuum is that of pure water at 25 °C at every temperature, which is a rough stand-in for a hot or concentrated bath, and its own entropy is counted in the energy. Bringing molecules together costs a gas's entropy here, so a barrier from the separate reactants probably grows too fast with temperature, by roughly 15 kJ/mol in 100 K, and these rates give no reliable activation energy."}, "known_errors": "These calculations missed their check against measurements, in every method. On 31 measured rates of molecules in water, ωB97M-V's barriers are 13 kJ/mol (17%) off on average, which is over a hundredfold in rate. It orders 49 of 53 clearly different pairs of molecules' rates rightly, but its differences are about as far off as the measured ones are large. Against 19 etch rates of Si, Ge and their compounds, each taken as one site's barrier, it's 27 kJ/mol (30%) off, and orders only 16 of 21 clear pairs rightly, so it doesn't predict selectivities. Its 22 activation energies are 30 kJ/mol (51%) too low on average. No molecule tested an oxidation, fluoride's attack on Si, or any bond of Si or Ge but Si–O, and nothing tested HfO₂, ZrO₂, a low-k film or any III–V compound but AlN. For Si–O bonds, ωB97M-V's barriers are 13 kJ/mol (19%) too high on average for four methylsiloxanes with H₃O⁺ and OH⁻, but 30 (30%) too low against six etch rates of silica. In our own tests, three new searches in place of the one, with an earlier and less thorough way of following them up, moved 102 barriers by 4 kJ/mol (6%) on average, 13 of them by over 10, and by at most 26. Converging and vibrating the structures again in a triple-zeta basis on every atom moved 21 smaller cases' barriers by 1.2 kJ/mol (1.4%) on average, and by at most 4. The forces leave out the grid's response. Adding it, on a finer grid, moved 34 structures' free energies by 0.3 kJ/mol on average (0.4% of a typical barrier), and by at most 3.", "separate_reactants": {"about": "The zero of every level is the cluster alone at 1 mol/L, and the etchant together with its waters at 1 mol/L, each in the continuum. The etchant's waters are arranged as in a further search, for forms with fewer hydrogen bonds, whose softer vibrations lower the free energy. ", "cluster": {"centre": "Si2", "centre's_charge": 2.09, "centre's_neighbours": [{"atoms": "Si2–O6", "group": "O(Si), which leaves", "length_ang": 1.59, "bond_order": 0.78, "charge": -1.02, "hydrogen_bonds_accepted": 0}, {"atoms": "Si2–F1", "group": "F", "length_ang": 1.597, "bond_order": 0.64, "charge": -0.58, "hydrogen_bonds_accepted": 0, "angle_from_the_leaving_atom": 109}, {"atoms": "Si2–F3", "group": "F", "length_ang": 1.596, "bond_order": 0.64, "charge": -0.58, "hydrogen_bonds_accepted": 0, "angle_from_the_leaving_atom": 109}, {"atoms": "Si2–O4", "group": "O(Si)", "length_ang": 1.589, "bond_order": 0.78, "charge": -1.02, "hydrogen_bonds_accepted": 0, "angle_from_the_leaving_atom": 115}], "highest_filled_eV": -11.351, "lowest_empty_eV": 0.655, "imaginary_modes_counted_as_real_per_cm": ["36i"]}, "etchant_with_its_waters": {"molecules": "HF₂⁻ + 2 H₂O", "highest_filled_eV": -11.267, "imaginary_modes_counted_as_real_per_cm": ["16i", "4i"]}}, "mechanism": "associative: the centre takes a new group, and the bond breaks afterwards", "lowest_path_found": [{"point": "the reactants' complex", "molecules": "Si₃H₆O₂F₂ + HF₂⁻ + 2 H₂O", "free_energy_at_25_C_kJ_per_mol": {"ωB97M-V": 27.8, "PBE0-D3(BJ)": 36.4, "r²SCAN-D4": 23.9, "LC-ωPBE-D3(BJ)": 38.1, "CCSD(T)": 35.1, "ωB97M-V in C-PCM": 31.7}, "energy_without_thermal_terms_by_ωB97M-V_kJ_per_mol": -46.3, "centre": "Si2", "centre's_charge": 2.06, "centre's_neighbours": [{"atoms": "Si2–O6", "group": "O(Si), which leaves", "length_ang": 1.598, "bond_order": 0.77, "charge": -1.02, "hydrogen_bonds_accepted": 0}, {"atoms": "Si2–F1", "group": "F", "length_ang": 1.607, "bond_order": 0.62, "charge": -0.59, "hydrogen_bonds_accepted": 0, "angle_from_the_leaving_atom": 105}, {"atoms": "Si2–F3", "group": "F", "length_ang": 1.598, "bond_order": 0.64, "charge": -0.57, "hydrogen_bonds_accepted": 0, "angle_from_the_leaving_atom": 112}, {"atoms": "Si2–O4", "group": "O(Si)", "length_ang": 1.598, "bond_order": 0.77, "charge": -1.01, "hydrogen_bonds_accepted": 0, "angle_from_the_leaving_atom": 118}]}, {"point": "saddle 1", "what": "Between the two ends of its descents, Si2–F8 forms.", "unstable_mode_per_cm": "150i", "that_mode_mostly_changes": ["Si2–F8"], "free_energy_at_25_C_kJ_per_mol": {"ωB97M-V": 29.0, "PBE0-D3(BJ)": 40.2, "r²SCAN-D4": 27.7, "LC-ωPBE-D3(BJ)": 41.2, "CCSD(T)": 37.7, "ωB97M-V in C-PCM": 33.3}, "energy_without_thermal_terms_by_ωB97M-V_kJ_per_mol": -48.4, "centre": "Si2", "centre's_charge": 2.02, "centre's_neighbours": [{"atoms": "Si2–O6", "group": "O(Si), which leaves", "length_ang": 1.613, "bond_order": 0.75, "charge": -1.02, "hydrogen_bonds_accepted": 0}, {"atoms": "Si2–F1", "group": "F", "length_ang": 1.607, "bond_order": 0.63, "charge": -0.58, "hydrogen_bonds_accepted": 0, "angle_from_the_leaving_atom": 116}, {"atoms": "Si2–F3", "group": "F", "length_ang": 1.633, "bond_order": 0.58, "charge": -0.61, "hydrogen_bonds_accepted": 0, "angle_from_the_leaving_atom": 100}, {"atoms": "Si2–O4", "group": "O(Si)", "length_ang": 1.614, "bond_order": 0.75, "charge": -1.01, "hydrogen_bonds_accepted": 0, "angle_from_the_leaving_atom": 121}, {"atoms": "Si2–F8", "group": "F", "length_ang": 2.239, "bond_order": 0.18, "charge": -0.6, "hydrogen_bonds_accepted": 2, "angle_from_the_leaving_atom": 82}]}, {"point": "intermediate 1", "what": "an adduct", "molecules": "Si₃H₆O₂F₃⁻ + HF + 2 H₂O", "free_energy_at_25_C_kJ_per_mol": {"ωB97M-V": 10.3, "PBE0-D3(BJ)": 17.1, "r²SCAN-D4": 6.6, "LC-ωPBE-D3(BJ)": 18.3, "CCSD(T)": 17.3, "ωB97M-V in C-PCM": 8.1}, "energy_without_thermal_terms_by_ωB97M-V_kJ_per_mol": -73.1, "centre": "Si2", "centre's_charge": 1.99, "centre's_neighbours": [{"atoms": "Si2–O6", "group": "O(Si), which leaves", "length_ang": 1.67, "bond_order": 0.66, "charge": -1.01, "hydrogen_bonds_accepted": 1}, {"atoms": "Si2–F1", "group": "F", "length_ang": 1.686, "bond_order": 0.52, "charge": -0.64, "hydrogen_bonds_accepted": 0, "angle_from_the_leaving_atom": 91}, {"atoms": "Si2–F3", "group": "F", "length_ang": 1.724, "bond_order": 0.48, "charge": -0.63, "hydrogen_bonds_accepted": 0, "angle_from_the_leaving_atom": 91}, {"atoms": "Si2–O4", "group": "O(Si)", "length_ang": 1.671, "bond_order": 0.66, "charge": -1.01, "hydrogen_bonds_accepted": 1, "angle_from_the_leaving_atom": 119}, {"atoms": "Si2–F9", "group": "F", "length_ang": 1.641, "bond_order": 0.6, "charge": -0.6, "hydrogen_bonds_accepted": 0, "angle_from_the_leaving_atom": 121}]}, {"point": "saddle 2", "what": "Between the two ends of its descents, Si2–F8 forms and H19 moves from F8 to O10.", "unstable_mode_per_cm": "177i", "that_mode_mostly_changes": ["Si2–F8", "O10–H19", "F8–H19"], "free_energy_at_25_C_kJ_per_mol": {"ωB97M-V": 35.0, "PBE0-D3(BJ)": 49.0, "r²SCAN-D4": 27.1, "LC-ωPBE-D3(BJ)": 47.6, "CCSD(T)": 52.7, "ωB97M-V in C-PCM": 41.8}, "energy_without_thermal_terms_by_ωB97M-V_kJ_per_mol": -49.9, "centre": "Si2", "centre's_charge": 1.95, "centre's_neighbours": [{"atoms": "Si2–O6", "group": "O(Si), which leaves", "length_ang": 1.692, "bond_order": 0.61, "charge": -1.04, "hydrogen_bonds_accepted": 0}, {"atoms": "Si2–F1", "group": "F", "length_ang": 1.712, "bond_order": 0.49, "charge": -0.61, "hydrogen_bonds_accepted": 1, "angle_from_the_leaving_atom": 97}, {"atoms": "Si2–F3", "group": "F", "length_ang": 1.692, "bond_order": 0.52, "charge": -0.63, "hydrogen_bonds_accepted": 0, "angle_from_the_leaving_atom": 98}, {"atoms": "Si2–O4", "group": "O(Si)", "length_ang": 1.711, "bond_order": 0.59, "charge": -1.03, "hydrogen_bonds_accepted": 0, "angle_from_the_leaving_atom": 99}, {"atoms": "Si2–F8", "group": "FH", "length_ang": 2.168, "bond_order": 0.22, "charge": -0.54, "hydrogen_bonds_accepted": 0, "angle_from_the_leaving_atom": 177}, {"atoms": "Si2–F9", "group": "F", "length_ang": 1.678, "bond_order": 0.54, "charge": -0.63, "hydrogen_bonds_accepted": 0, "angle_from_the_leaving_atom": 96}], "other_changing_bonds": [{"atoms": "F8–H19", "length_ang": 1.107, "bond_order": 0.44}, {"atoms": "O10–H19", "length_ang": 1.249, "bond_order": 0.38}]}, {"point": "intermediate 2", "what": "an adduct", "molecules": "Si₃H₆O₂F₄²⁻ + H₃O⁺ + H₂O", "free_energy_at_25_C_kJ_per_mol": {"ωB97M-V": 28.8, "PBE0-D3(BJ)": 41.2, "r²SCAN-D4": 17.9, "LC-ωPBE-D3(BJ)": 40.6, "CCSD(T)": 44.8, "ωB97M-V in C-PCM": 34.7}, "energy_without_thermal_terms_by_ωB97M-V_kJ_per_mol": -67.6, "centre": "Si2", "centre's_charge": 1.94, "centre's_neighbours": [{"atoms": "Si2–O6", "group": "O(Si), which leaves", "length_ang": 1.789, "bond_order": 0.51, "charge": -0.99, "hydrogen_bonds_accepted": 1}, {"atoms": "Si2–F1", "group": "F", "length_ang": 1.709, "bond_order": 0.5, "charge": -0.63, "hydrogen_bonds_accepted": 0, "angle_from_the_leaving_atom": 179}, {"atoms": "Si2–F3", "group": "F", "length_ang": 1.701, "bond_order": 0.5, "charge": -0.65, "hydrogen_bonds_accepted": 0, "angle_from_the_leaving_atom": 91}, {"atoms": "Si2–O4", "group": "O(Si)", "length_ang": 1.789, "bond_order": 0.51, "charge": -0.99, "hydrogen_bonds_accepted": 1, "angle_from_the_leaving_atom": 90}, {"atoms": "Si2–F8", "group": "F", "length_ang": 1.741, "bond_order": 0.46, "charge": -0.62, "hydrogen_bonds_accepted": 1, "angle_from_the_leaving_atom": 90}, {"atoms": "Si2–F9", "group": "F", "length_ang": 1.71, "bond_order": 0.5, "charge": -0.63, "hydrogen_bonds_accepted": 0, "angle_from_the_leaving_atom": 90}]}, {"point": "saddle 3", "what": "Between the two ends of its descents, H22 moves from O11 to O6.", "unstable_mode_per_cm": "287i", "that_mode_mostly_changes": ["O6–H22", "O11–H22"], "free_energy_at_25_C_kJ_per_mol": {"ωB97M-V": 23.5, "PBE0-D3(BJ)": 35.5, "r²SCAN-D4": 12.0, "LC-ωPBE-D3(BJ)": 34.6, "CCSD(T)": 39.5, "ωB97M-V in C-PCM": 28.7}, "energy_without_thermal_terms_by_ωB97M-V_kJ_per_mol": -68.4, "note": "By ωB97M-V, with the thermal terms, it lies under a neighbouring minimum, and so is no barrier from that side.", "centre": "Si2", "centre's_charge": 1.95, "centre's_neighbours": [{"atoms": "Si2–O6", "group": "O(Si), which leaves", "length_ang": 1.824, "bond_order": 0.46, "charge": -0.94, "hydrogen_bonds_accepted": 1}, {"atoms": "Si2–F1", "group": "F", "length_ang": 1.704, "bond_order": 0.51, "charge": -0.63, "hydrogen_bonds_accepted": 0, "angle_from_the_leaving_atom": 178}, {"atoms": "Si2–F3", "group": "F", "length_ang": 1.7, "bond_order": 0.51, "charge": -0.65, "hydrogen_bonds_accepted": 0, "angle_from_the_leaving_atom": 90}, {"atoms": "Si2–O4", "group": "O(Si)", "length_ang": 1.761, "bond_order": 0.54, "charge": -1.02, "hydrogen_bonds_accepted": 1, "angle_from_the_leaving_atom": 89}, {"atoms": "Si2–F8", "group": "F", "length_ang": 1.738, "bond_order": 0.46, "charge": -0.62, "hydrogen_bonds_accepted": 1, "angle_from_the_leaving_atom": 89}, {"atoms": "Si2–F9", "group": "F", "length_ang": 1.71, "bond_order": 0.5, "charge": -0.63, "hydrogen_bonds_accepted": 0, "angle_from_the_leaving_atom": 88}], "other_changing_bonds": [{"atoms": "O6–H22", "length_ang": 1.3, "bond_order": 0.33}, {"atoms": "O11–H22", "length_ang": 1.132, "bond_order": 0.5}]}, {"point": "intermediate 3", "what": "an adduct", "molecules": "Si₃H₇O₂F₄⁻ + 2 H₂O", "free_energy_at_25_C_kJ_per_mol": {"ωB97M-V": 2.2, "PBE0-D3(BJ)": 17.7, "r²SCAN-D4": -1.6, "LC-ωPBE-D3(BJ)": 14.6, "CCSD(T)": 14.6, "ωB97M-V in C-PCM": 5.2}, "energy_without_thermal_terms_by_ωB97M-V_kJ_per_mol": -91.3, "centre": "Si2", "centre's_charge": 1.97, "centre's_neighbours": [{"atoms": "Si2–O6", "group": "OH(Si), which leaves", "length_ang": 1.939, "bond_order": 0.36, "charge": -0.84, "hydrogen_bonds_accepted": 0}, {"atoms": "Si2–F1", "group": "F", "length_ang": 1.709, "bond_order": 0.48, "charge": -0.62, "hydrogen_bonds_accepted": 0, "angle_from_the_leaving_atom": 85}, {"atoms": "Si2–F3", "group": "F", "length_ang": 1.682, "bond_order": 0.52, "charge": -0.64, "hydrogen_bonds_accepted": 0, "angle_from_the_leaving_atom": 87}, {"atoms": "Si2–O4", "group": "O(Si)", "length_ang": 1.745, "bond_order": 0.55, "charge": -1.01, "hydrogen_bonds_accepted": 1, "angle_from_the_leaving_atom": 88}, {"atoms": "Si2–F8", "group": "F", "length_ang": 1.682, "bond_order": 0.53, "charge": -0.64, "hydrogen_bonds_accepted": 0, "angle_from_the_leaving_atom": 177}, {"atoms": "Si2–F9", "group": "F", "length_ang": 1.696, "bond_order": 0.52, "charge": -0.64, "hydrogen_bonds_accepted": 0, "angle_from_the_leaving_atom": 87}]}, {"point": "saddle 4", "what": "Between the two ends of its descents, Si2–O6 breaks.", "unstable_mode_per_cm": "68i", "that_mode_mostly_changes": ["Si2–O6"], "free_energy_at_25_C_kJ_per_mol": {"ωB97M-V": 11.3, "PBE0-D3(BJ)": 26.1, "r²SCAN-D4": 8.4, "LC-ωPBE-D3(BJ)": 26.7, "CCSD(T)": 19.6, "ωB97M-V in C-PCM": 13.0}, "energy_without_thermal_terms_by_ωB97M-V_kJ_per_mol": -75.3, "centre": "Si2", "centre's_charge": 2.03, "centre's_neighbours": [{"atoms": "Si2–O6", "group": "OH(Si), which leaves", "length_ang": 2.908, "bond_order": 0.06, "charge": -0.91, "hydrogen_bonds_accepted": 0}, {"atoms": "Si2–F1", "group": "F", "length_ang": 1.679, "bond_order": 0.53, "charge": -0.63, "hydrogen_bonds_accepted": 0, "angle_from_the_leaving_atom": 86}, {"atoms": "Si2–F3", "group": "F", "length_ang": 1.694, "bond_order": 0.52, "charge": -0.63, "hydrogen_bonds_accepted": 0, "angle_from_the_leaving_atom": 85}, {"atoms": "Si2–O4", "group": "O(Si)", "length_ang": 1.682, "bond_order": 0.64, "charge": -1.01, "hydrogen_bonds_accepted": 1, "angle_from_the_leaving_atom": 75}, {"atoms": "Si2–F8", "group": "F", "length_ang": 1.653, "bond_order": 0.58, "charge": -0.6, "hydrogen_bonds_accepted": 0, "angle_from_the_leaving_atom": 71}, {"atoms": "Si2–F9", "group": "F", "length_ang": 1.634, "bond_order": 0.59, "charge": -0.61, "hydrogen_bonds_accepted": 0, "angle_from_the_leaving_atom": 176}]}, {"point": "the products' complex", "molecules": "Si₂H₃OF₄⁻ + SiH₄O + 2 H₂O", "free_energy_at_25_C_kJ_per_mol": {"ωB97M-V": -3.3, "PBE0-D3(BJ)": 7.0, "r²SCAN-D4": -6.1, "LC-ωPBE-D3(BJ)": 9.4, "CCSD(T)": 1.1, "ωB97M-V in C-PCM": 3.2}, "energy_without_thermal_terms_by_ωB97M-V_kJ_per_mol": -87.1, "centre": "Si2", "centre's_charge": 2.04, "centre's_neighbours": [{"atoms": "Si2–O6", "group": "OH(Si), which leaves", "length_ang": 4.314, "bond_order": 0, "charge": -0.92, "hydrogen_bonds_accepted": 1}, {"atoms": "Si2–F1", "group": "F", "length_ang": 1.634, "bond_order": 0.6, "charge": -0.59, "hydrogen_bonds_accepted": 0}, {"atoms": "Si2–F3", "group": "F", "length_ang": 1.695, "bond_order": 0.52, "charge": -0.63, "hydrogen_bonds_accepted": 0}, {"atoms": "Si2–O4", "group": "O(Si)", "length_ang": 1.656, "bond_order": 0.68, "charge": -1.02, "hydrogen_bonds_accepted": 1}, {"atoms": "Si2–F8", "group": "F", "length_ang": 1.705, "bond_order": 0.5, "charge": -0.61, "hydrogen_bonds_accepted": 1}, {"atoms": "Si2–F9", "group": "F", "length_ang": 1.634, "bond_order": 0.6, "charge": -0.6, "hydrogen_bonds_accepted": 0}]}], "barrier": {"at_25_C_kJ_per_mol": {"ωB97M-V": 35.0, "PBE0-D3(BJ)": 49.0, "r²SCAN-D4": 27.7, "LC-ωPBE-D3(BJ)": 47.6, "CCSD(T)": 52.7, "ωB97M-V in C-PCM": 41.8}, "range_over_the_methods_kJ_per_mol": 25.0, "that_range_as_percent_of_ωB97M-V's_barrier": 71, "by_ωB97M-V_it_runs": "from the separate reactants to saddle 2", "its_parts_by_ωB97M-V_kJ_per_mol": {"energy_in_a_vacuum": -43.7, "the_continuum": -6.2, "zero_point_energy": 12.4, "thermal_enthalpy": -8.6, "minus_T_times_entropy": 81.1}, "the_same_rise_by_the_structures'_B3LYP-D4_kJ_per_mol": 60.8}, "rates": [{"celsius": 25, "barrier_by_ωB97M-V_kJ_per_mol": 35.0, "log10_of_the_rate_per_second_with_1_mol_per_L_of_etchant": {"ωB97M-V": 6.7, "PBE0-D3(BJ)": 4.2, "r²SCAN-D4": 7.9, "LC-ωPBE-D3(BJ)": 4.5, "CCSD(T)": 3.6, "ωB97M-V in C-PCM": 5.5}, "log10_of_the_dilute_rate_constant_from_the_separate_reactants_by_ωB97M-V_L_per_mol_s": 6.7}, {"celsius": 80, "barrier_by_ωB97M-V_kJ_per_mol": 48.8, "log10_of_the_rate_per_second_with_1_mol_per_L_of_etchant": {"ωB97M-V": 5.7, "PBE0-D3(BJ)": 3.6, "r²SCAN-D4": 6.8, "LC-ωPBE-D3(BJ)": 3.8, "CCSD(T)": 3.0, "ωB97M-V in C-PCM": 4.6}}], "another_path": {"mechanism": "associative: the centre takes a new group, and the bond breaks afterwards", "points": ["the reactants' complex", "saddle 1", "intermediate 1", {"point": "saddle 5", "what": "Between the two ends of its descents, Si2–F8 forms, H20 moves from O11 to O10, H21 moves from O10 to O6 and H22 moves from F8 to O11.", "unstable_mode_per_cm": "177i", "that_mode_mostly_changes": ["Si2–F8", "O11–H22", "F8–H22"], "free_energy_at_25_C_kJ_per_mol": {"ωB97M-V": 36.2, "PBE0-D3(BJ)": 49.2, "r²SCAN-D4": 27.1, "LC-ωPBE-D3(BJ)": 48.6, "CCSD(T)": 52.9, "ωB97M-V in C-PCM": 42.7}, "energy_without_thermal_terms_by_ωB97M-V_kJ_per_mol": -50.2, "centre": "Si2", "centre's_charge": 1.95, "centre's_neighbours": [{"atoms": "Si2–O6", "group": "O(Si), which leaves", "length_ang": 1.733, "bond_order": 0.57, "charge": -1.01, "hydrogen_bonds_accepted": 1}, {"atoms": "Si2–F1", "group": "F", "length_ang": 1.701, "bond_order": 0.5, "charge": -0.62, "hydrogen_bonds_accepted": 0, "angle_from_the_leaving_atom": 90}, {"atoms": "Si2–F3", "group": "F", "length_ang": 1.685, "bond_order": 0.54, "charge": -0.64, "hydrogen_bonds_accepted": 0, "angle_from_the_leaving_atom": 164}, {"atoms": "Si2–O4", "group": "O(Si)", "length_ang": 1.691, "bond_order": 0.61, "charge": -1.04, "hydrogen_bonds_accepted": 0, "angle_from_the_leaving_atom": 99}, {"atoms": "Si2–F8", "group": "FH", "length_ang": 2.166, "bond_order": 0.22, "charge": -0.54, "hydrogen_bonds_accepted": 0, "angle_from_the_leaving_atom": 83}, {"atoms": "Si2–F9", "group": "F", "length_ang": 1.677, "bond_order": 0.53, "charge": -0.64, "hydrogen_bonds_accepted": 0, "angle_from_the_leaving_atom": 89}], "other_changing_bonds": [{"atoms": "F8–H22", "length_ang": 1.106, "bond_order": 0.44}, {"atoms": "O11–H22", "length_ang": 1.251, "bond_order": 0.38}]}, "intermediate 3", "saddle 4", "the products' complex"], "barrier_at_25_C_kJ_per_mol": {"ωB97M-V": 36.2, "PBE0-D3(BJ)": 49.2, "r²SCAN-D4": 27.7, "LC-ωPBE-D3(BJ)": 48.6, "CCSD(T)": 52.9, "ωB97M-V in C-PCM": 42.7}}, "net_reaction": {"about": "That bond's reaction with the neutral reagent, between separate molecules in the continuum with no explicit water, each at 1 mol/L but for water, which is pure. Against eight measured equilibria, ωB97M-V's net reactions are 28 kJ/mol (109%) too favourable for the four in which HF replaces a borate's OH, and 6 (47%) off on average for the rest. Against the NBS tables (Wagman et al., J. Phys. Chem. Ref. Data 11, Suppl. 2, 1982), ωB97M-V in SMD hydrates a lone HF 14 kJ/mol (43%) too weakly, and a water 4 kJ/mol (16%) too strongly, which by itself makes the side with HF too high.", "smiles": "F + F[Si](F)(O[SiH3])O[SiH3] >> F[Si](F)(F)O[SiH3] + O[SiH3]", "free_energy_at_25_C_kJ_per_mol": {"ωB97M-V": -13.7, "PBE0-D3(BJ)": -11.6, "r²SCAN-D4": -17.3, "LC-ωPBE-D3(BJ)": -9.1, "CCSD(T)": -13.4, "ωB97M-V in C-PCM": -10.6}, "energy_without_thermal_terms_by_ωB97M-V_kJ_per_mol": -11.5}, "other_saddles_or_held_points": {"about": "These are the structures' own B3LYP-D4 energies, with no thermal terms, above the reactants' complex. None is on the paths above.", "list": [{"between": ["intermediate 2", "an adduct"], "is_a_saddle": true, "energy_kJ_per_mol": -12.0, "changing_bonds_ang": ["O–H 1.30", "O–H 1.13"]}, {"between": ["intermediate 1", "an adduct"], "is_a_saddle": true, "energy_kJ_per_mol": 1.9, "changing_bonds_ang": ["Si–O 2.75"]}, {"between": ["an adduct", "an adduct"], "is_a_saddle": true, "energy_kJ_per_mol": 2.9, "changing_bonds_ang": ["O–H 1.20", "F–H 1.42", "O–H 1.04", "O–H 1.21"]}, {"between": ["the products' complex", "an adduct"], "is_a_saddle": true, "energy_kJ_per_mol": 13.2, "changing_bonds_ang": ["Si–O 2.69", "F–H 1.04", "O–H 1.34"]}]}, "starts_in_the_search": 9713, "series": ["Si–OSiH₃, with F or OSiH₃ on the centre, in which what changes is the number of OSiH₃ groups on the centre", "Si(OSiH₃)–OSiH₃, with OH or F on the centre, in which what changes is the number of F groups on the centre", "Si(OSiH₃)F₂–OSiH₃ with each etchant"], "structures_ang": {"the separate cluster": ["F 0.261 2.665 0.626", "Si -0.542 1.388 0.104", "F -1.991 1.951 -0.260", "O 0.155 0.840 -1.214", "Si 0.895 -0.224 -2.245", "O -0.681 0.331 1.283", "Si -0.407 -1.057 2.145", "H 0.279 -0.064 -3.579", "H 0.693 -1.600 -1.737", "H 2.336 0.105 -2.293", "H 0.588 -1.880 1.422", "H 0.105 -0.674 3.479", "H -1.691 -1.781 2.269"], "the reactants' complex": ["F 3.052 -2.131 1.787", "Si 1.842 -1.457 0.971", "F 0.974 -2.732 0.554", "O 1.089 -0.529 2.032", "Si -0.083 0.622 2.280", "O 2.527 -0.750 -0.287", "Si 2.311 0.188 -1.640", "F -0.239 -0.407 -0.414", "F -2.052 -1.843 -0.418", "O -1.447 1.786 -1.300", "O -3.813 0.300 -0.882", "H -1.432 0.046 2.113", "H 0.089 1.049 3.689", "H 0.127 1.785 1.395", "H 1.510 -0.527 -2.655", "H 1.707 1.487 -1.283", "H 3.675 0.416 -2.172", "H -1.209 -1.212 -0.410", "H -0.925 1.017 -0.962", "H -1.283 2.495 -0.661", "H -3.077 0.932 -1.035", "H -3.343 -0.537 -0.700"], "saddle 1": ["F 1.865 -0.106 2.210", "Si 1.798 -1.115 0.961", "F 3.138 -1.971 1.327", "O 2.248 -0.511 -0.467", "Si 1.704 0.463 -1.691", "O 0.697 -2.289 1.051", "Si -0.914 -2.598 0.822", "F -0.015 0.140 0.570", "F -0.175 2.218 1.688", "O -2.194 0.644 -0.979", "O -1.912 3.349 -0.273", "H 0.481 -0.095 -2.308", "H 1.467 1.842 -1.211", "H 2.792 0.479 -2.698", "H -1.745 -1.845 1.786", "H -1.312 -2.288 -0.568", "H -1.082 -4.051 1.064", "H -0.084 1.323 1.234", "H -1.405 0.378 -0.456", "H -1.967 0.414 -1.893", "H -1.297 3.169 0.461", "H -2.087 2.449 -0.630"], "intermediate 1": ["F 0.267 -2.000 0.168", "Si -0.158 -0.774 1.244", "F -0.598 0.420 2.408", "O -1.411 -0.298 0.247", "Si -2.643 0.794 0.458", "O 1.341 -0.062 1.055", "Si 2.045 1.249 1.790", "F -1.023 -2.511 -3.628", "F -0.414 -1.908 2.401", "O 2.104 -0.338 -1.673", "O -0.519 -0.458 -2.425", "H -3.475 0.707 -0.765", "H -2.124 2.175 0.594", "H -3.467 0.443 1.638", "H 1.283 2.491 1.524", "H 3.394 1.373 1.190", "H 2.177 1.037 3.250", "H -0.808 -1.667 -3.116", "H 2.555 0.496 -1.877", "H -0.913 -0.478 -1.524", "H 0.457 -0.389 -2.255", "H 1.932 -0.302 -0.707"], "saddle 2": ["F -0.606 1.647 -0.559", "Si -1.274 0.495 0.518", "F -1.679 -0.441 1.868", "O 0.028 -0.549 0.141", "Si 0.668 -1.876 0.840", "O -2.430 -0.127 -0.549", "Si -2.313 -1.140 -1.824", "F 0.135 1.387 1.904", "F -2.243 1.723 1.127", "O 2.387 1.350 1.213", "O 1.958 1.584 -1.366", "H 1.185 -1.607 2.207", "H -0.300 -3.001 0.928", "H 1.808 -2.321 -0.004", "H -3.648 -1.212 -2.472", "H -1.331 -0.661 -2.832", "H -1.922 -2.516 -1.418", "H 0.987 1.539 -1.213", "H 1.197 1.378 1.593", "H 2.356 1.441 0.209", "H 2.864 2.126 1.551", "H 2.174 0.780 -1.863"], "intermediate 2": ["F 2.068 0.303 1.766", "Si 0.494 0.460 1.118", "F -0.171 -0.136 2.565", "O 0.612 -1.195 0.448", "Si 1.788 -2.307 0.730", "O -1.135 0.637 0.399", "Si -2.147 1.925 0.541", "F 1.194 1.090 -0.346", "F 0.392 2.058 1.719", "O 0.496 0.256 -2.812", "O -1.109 -1.144 -1.350", "H 3.105 -1.904 0.174", "H 1.948 -2.613 2.173", "H 1.363 -3.551 0.035", "H -1.596 3.161 -0.071", "H -3.386 1.567 -0.199", "H -2.515 2.207 1.950", "H 0.107 0.980 -3.326", "H -0.350 -1.433 -0.704", "H 0.825 0.669 -1.979", "H -0.594 -0.672 -2.093", "H -1.388 -0.359 -0.737"], "saddle 3": ["F 2.079 0.328 1.830", "Si 0.530 0.442 1.130", "F -0.194 -0.109 2.567", "O 0.639 -1.199 0.498", "Si 1.813 -2.312 0.740", "O -1.112 0.614 0.354", "Si -2.136 1.910 0.487", "F 1.245 1.057 -0.330", "F 0.373 2.053 1.681", "O 0.459 0.299 -2.802", "O -1.195 -1.103 -1.336", "H 3.125 -1.900 0.178", "H 2.001 -2.647 2.175", "H 1.387 -3.550 0.033", "H -1.571 3.140 -0.117", "H -3.355 1.535 -0.275", "H -2.514 2.169 1.895", "H 0.078 1.051 -3.282", "H -0.478 -1.544 -0.799", "H 0.805 0.674 -1.959", "H -0.674 -0.652 -2.076", "H -1.306 -0.258 -0.590"], "intermediate 3": ["F 0.597 1.922 1.177", "Si -0.136 0.427 1.557", "F -0.690 -1.142 1.806", "O -1.208 0.581 0.189", "Si -1.484 1.850 -0.808", "O 1.190 -0.334 0.365", "Si 2.594 0.424 -0.175", "F -1.232 1.123 2.625", "F 1.007 0.220 2.793", "O -2.099 -1.794 -0.803", "O 0.510 -2.466 -0.867", "H -2.602 1.459 -1.706", "H -0.311 2.178 -1.658", "H -1.890 3.075 -0.071", "H 2.282 1.500 -1.137", "H 3.370 -0.640 -0.853", "H 3.342 0.948 0.983", "H -2.494 -1.584 -1.663", "H -1.846 -0.918 -0.410", "H -0.478 -2.353 -0.914", "H 0.922 -1.214 -0.098", "H 0.656 -3.262 -0.332"], "saddle 4": ["F 0.954 1.871 -0.809", "Si -0.713 1.672 -0.793", "F -2.340 1.202 -0.838", "O -0.603 1.123 0.794", "Si -1.714 0.439 1.810", "O -0.152 -1.172 -1.028", "Si 0.494 -1.581 -2.490", "F -0.625 1.271 -2.394", "F -1.044 3.272 -0.764", "O 1.900 0.727 1.896", "O 1.337 -1.839 1.111", "H -0.997 0.171 3.079", "H -2.243 -0.839 1.282", "H -2.839 1.366 2.083", "H -0.581 -1.492 -3.503", "H 1.007 -2.978 -2.450", "H 1.622 -0.697 -2.879", "H 0.366 -1.419 -0.214", "H 2.636 1.099 1.386", "H 1.087 1.025 1.426", "H 0.832 -2.257 1.824", "H 1.617 -0.961 1.471"], "the products' complex": ["F -1.023 -1.614 -0.693", "Si 0.246 -1.142 -1.606", "F 1.067 -2.561 -1.175", "O 1.436 -0.181 -0.970", "Si 2.912 -0.526 -0.292", "O -1.456 1.261 1.546", "Si -1.043 -0.088 2.411", "F -0.649 0.231 -2.074", "F 0.309 -1.596 -3.174", "O -2.857 1.074 -0.709", "O 0.638 2.409 0.015", "H 3.773 -1.249 -1.256", "H 3.528 0.780 0.035", "H 2.761 -1.322 0.948", "H -0.846 0.342 3.816", "H 0.223 -0.681 1.916", "H -2.121 -1.106 2.344", "H -3.534 0.380 -0.701", "H 0.891 1.587 -0.448", "H -2.142 0.727 -1.283", "H -2.035 1.161 0.737", "H -0.078 2.113 0.614"], "saddle 5": ["F -1.141 -1.699 0.065", "Si -0.308 -0.578 -0.906", "F -1.285 -1.051 -2.194", "O 1.017 -1.563 -1.272", "Si 1.349 -3.151 -1.124", "O 0.315 0.180 0.523", "Si 0.162 -0.277 2.093", "F -2.046 0.650 -0.499", "F 0.185 0.753 -1.798", "O 0.926 2.807 0.268", "O -1.665 2.937 -0.074", "H 2.625 -3.425 -1.832", "H 1.510 -3.557 0.297", "H 0.288 -4.002 -1.727", "H -1.242 -0.225 2.574", "H 0.953 0.696 2.892", "H 0.706 -1.634 2.346", "H -1.887 3.468 -0.857", "H 1.238 3.098 1.139", "H -0.668 3.028 0.066", "H 0.836 1.820 0.335", "H -1.868 1.726 -0.314"]}, "run_times": ["search by a learned potential (OrbMol-v2) plus a model of solvation, 3 runs (9 to 22 atoms): 125 to 951 s each on 16 vCPUs (AMD EPYC).", "convergence of saddles, with the descents to their ends, by B3LYP-D4 in C-PCM water, in PySCF, 10 runs (22 atoms): 300 to 998 s each on 8 vCPUs (AMD EPYC, Intel Xeon).", "relaxation of the lowest candidates by B3LYP-D4 in C-PCM water, in PySCF, 6 runs (22 atoms): 225 to 770 s each on 8 vCPUs (AMD EPYC, Intel Xeon).", "vibrations by B3LYP-D4 in C-PCM water, in PySCF, 11 runs (13 to 22 atoms): 110 to 670 s each on 16 vCPUs (AMD EPYC, Intel Xeon).", "def2-TZVPD single points in PySCF, in four functionals in SMD water, and in ωB97M-V also in C-PCM and a vacuum, 21 runs (2 to 22 atoms): 11 to 1,157 s each on 4 vCPUs (AMD EPYC, Intel Xeon).", "relaxation of the lowest candidates by B3LYP-D4 in C-PCM water, in PySCF, 5 runs (2 to 13 atoms): 12 to 272 s each on 4 vCPUs (AMD EPYC).", "vibrations by B3LYP-D4 in C-PCM water, in PySCF, 4 runs (2 to 9 atoms): 7 to 130 s each on 4 vCPUs (AMD EPYC).", "search by a learned potential (OrbMol-v2) plus a model of solvation, 3 runs (2 to 9 atoms): 11 to 175 s each on 4 vCPUs (AMD EPYC)."]}